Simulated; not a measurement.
{"formula": "SrPdPt2Ge2", "space_group": "P-3m1", "property": "band gap", "method": {"name": "HSE06, without phonons or spin–orbit coupling", "program": "dft", "known_error": "In our tests HSE06 closed several narrow gaps, of up to 0.3 eV, and an optical one of 0.75 eV. A zero can also be false where the real crystal has a lower symmetry."}, "values": {"band_gap_eV": 0.0, "band_gap_with_spin_orbit_eV": null}, "structure": {"cell": {"a": 4.303, "c": 7.23}, "sites": [["Sr", "1a", 0, 0, 0], ["Pd", "1b", 0, 0, 0.5], ["Pt", "2d", "1/3", "2/3", 0.3189], ["Ge", "2d", "1/3", "2/3", 0.6875]], "relaxed_in": "r²SCAN", "starting_structure": "a calculated one from the Alexandria database"}, "ground_state": {"method": "r²SCAN", "program": "dft", "energy_above_hull_meV_per_atom": 11, "band_gap_eV": 0.0, "band_gap_with_spin_orbit_eV": 0.0, "magnetic_order": "none"}, "notes_on_the_results": {"notes": ["HSE06 with spin–orbit coupling wasn't run, since so plain a metal would have no gap with it either."]}, "run_times": {"this_property": ["HSE06 single point with band energies (6 atoms, 196 k-points, bands at 6 k-points): 30 s on 16 vCPUs (AMD EPYC)."]}}